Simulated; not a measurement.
{"property": "binding energies and charge levels of a defect pair", "host": "θ-Al₂O₃", "formula": "Al2O3", "space_group": "C2/m", "defect": "Ga on a site of Al next to Si on a site of Al", "symbol": "Ga_Al–Si_Al", "method": "The defects' values and the gaps are calculated by DFT, and not measured. The main ones are the hybrid HSE06's, with PBE0's and r²SCAN's beside them where those were obtained. The program is the DFT code, a plane-wave PAW code, at 420 eV, with one mean-value k-point in each supercell. In every functional the cell is held at r²SCAN's lattice, and the host's sites and the distances between them are r²SCAN's. At each charge r²SCAN relaxed many starts in the small cell (sites, bonds made or broken, spins and random moves), and the best of those in the main cell. HSE06 then relaxed the best few at the charges that might be stable, with further starts where a carrier might settle on one atom. PBE0, whose gap is wider, relaxed HSE06's lowest states again. Charged cells have Kumagai and Oba's correction (Phys. Rev. B 89, 195205), by our own code, with the static permittivity. Band edges are the perfect crystal's in the same functional, a hybrid's from a coarse mesh plus r²SCAN's change to a fine one, and they aren't shifted to the measured gap. As a check of the size, r²SCAN's lowest structures were relaxed again in the large cell. There is no spin–orbit coupling, dispersion term or vibrational energy. Each run's spin is collinear and fixed. Open shells with no net spin were tried only on dangling bonds in a covalent crystal, or where some moments had turned over by themselves. Holes on separate anions were mostly tried only with parallel spins, so their net spin is undecided.", "known_error": "Against 60 measured levels of pairs, most of them in Si and none a deep one in an oxide, this method's HSE06 missed by 0.09 eV on average and by at most 0.42, so close levels or spins may be in the wrong order, and 14 of the 60 came out metastable or at or beyond a band's edge. Against 18 measured binding energies HSE06 missed by 0.21 eV on average and by at most 0.74, nearly always binding too strongly. Other functionals' values weren't checked against measurements. Levels in wide-gap oxides and nitrides are probably less sure, since they move with the share of exact exchange. The large cell moved about 95% of r²SCAN's levels and bindings by 0.09 eV or less, though it tends to move a layered host's further. Searching 61 defects again, with three times the random moves, found a lower state in HSE06 for 5 of them, by 0.2 to 0.5 eV, and at 7 of 183 stable charges.", "definitions": "The two parts are nearest neighbours of their kinds of site, and an interstitial lies beside its partner or on an atom beside it. A binding energy is the separate parts' energy less the pair's, so it's positive where they attract. At a fixed charge the parts share it in the cheapest way that their counted states allow, which may leave a hole (h⁺) or an electron (e⁻) to the crystal. At a given Fermi level each has its own stable charge, and electrons come and go at that level. A neutral defect is the lowest of its neutral state and its charged ones with their carriers given to the crystal, at the band's edge or self-trapped. Each charge has the lowest sites, shape and spin that were found for it, so a level may join states on unlike sites. Levels are thermodynamic. Stable charges, structures and unlabelled values are HSE06's. A level at or just beyond an edge is of a localised state, and may lie inside the real gap, above all where HSE06's is too narrow. Another functional's values are for the same charges, from its own valence band, and may lie outside its own gap. They're left out where no such state was obtained in it, or its lowest isn't counted. A state isn't counted if a carrier has over 30% of its weight spread on the far half of the atoms, so shallow, hydrogen-like levels are missing, and such a donor or acceptor shows as charged across the gap. Nor is one in which the host breaks down at an extreme charge, by joining its anions with more holes than the parts bring or by further atoms leaving their sites, though most that have a milder charge's shape do count, as do most pairs with v_O at +2. Such states weren't searched in full. A state's energy is its cell's less the perfect cell's, with its electrons exchanged at the valence band's top and no reservoir for its atoms. Its nearest atoms are in Å from its middle. An atom's moment is the spin in its share of the cell, which can be a neighbour's dangling bond's. A small v is a vacancy.", "notes_with_values_in_HSE06_unless_they_name_another_method": [], "band_gap_eV": {"HSE06": 6.57, "PBE0": 7.32, "r2SCAN": 5.55}, "binding_energies": {"at_fixed_charge": [{"reaction": "Ga_Al(0) + Si_Al(+1) → Ga_Al–Si_Al(+1)", "binding_eV": {"HSE06": 0.03, "PBE0": 0.03, "r2SCAN": 0.03, "r2SCAN_in_the_large_cell": 0.03}}, {"reaction": "Ga_Al(0) + Si_Al(-1) → Ga_Al–Si_Al(-1)", "binding_eV": {"HSE06": 0.83, "PBE0": 0.83, "r2SCAN": 0.9, "r2SCAN_in_the_large_cell": 0.91}}], "by_fermi_level_in_HSE06": [{"fermi_level": "the valence band's top", "reaction": "Ga_Al(0) + Si_Al(+1) → Ga_Al–Si_Al(+1)", "binding_eV": {"HSE06": 0.03}}, {"fermi_level": "mid-gap", "reaction": "Ga_Al(0) + Si_Al(+1) → Ga_Al–Si_Al(+1)", "binding_eV": {"HSE06": 0.03}}, {"fermi_level": "the conduction band's bottom", "reaction": "Ga_Al(0) + Si_Al(-1) → Ga_Al–Si_Al(-1)", "binding_eV": {"HSE06": 0.83}}], "between_neutral_defects_in_HSE06": {"binding_eV": {"HSE06": 0.27}, "with_their_carriers_in_the_crystal": []}, "further_apart_in_r2SCAN": {"charge": 1, "about": "Some pairings beyond nearest neighbours, on the nearest pair's kinds of site, each relaxed once at its spin, with no search. A negative energy means that it's bound more strongly.", "pairings": [{"sites_apart_Å": 4.17, "energy_above_the_nearest_pair_eV": {"r2SCAN": 0.03}}]}}, "stable_charges_in_HSE06": [1, -1], "charge_transition_levels": [{"transition": "(+1/-1)", "above_valence_band_eV": {"HSE06": 5.79, "PBE0": 6.18, "r2SCAN": 4.94, "r2SCAN_in_the_large_cell": 4.92}, "below_conduction_band_in_HSE06_eV": 0.78}], "levels_of_metastable_charges_between": [{"transition": "(+1/0)", "above_valence_band_eV": {"HSE06": 6.0, "r2SCAN": 5.09}, "below_conduction_band_in_HSE06_eV": 0.57}, {"transition": "(0/-1)", "above_valence_band_eV": {"HSE06": 5.57, "r2SCAN": 4.79}, "below_conduction_band_in_HSE06_eV": 1.0}], "parts_alone": {"Ga_Al": {"stable_charges_in_HSE06": [0], "charge_transition_levels": [], "levels_at_or_just_beyond_an_edge_in_HSE06": [{"transition": "(0/-1)", "above_valence_band_eV": {"HSE06": 6.81, "PBE0": 7.21, "r2SCAN": 5.92, "r2SCAN_in_the_large_cell": 5.9}, "below_conduction_band_in_HSE06_eV": -0.24, "below_conduction_band_in_PBE0_eV": 0.11}]}, "Si_Al": {"stable_charges_in_HSE06": [1, -1], "charge_transition_levels": [{"transition": "(+1/-1)", "above_valence_band_eV": {"HSE06": 6.18, "PBE0": 6.58, "r2SCAN": 5.37, "r2SCAN_in_the_large_cell": 5.36}, "below_conduction_band_in_HSE06_eV": 0.38}], "levels_of_metastable_charges_between": [{"transition": "(+1/0)", "above_valence_band_eV": {"HSE06": 6.24, "PBE0": 6.64, "r2SCAN": 5.34, "r2SCAN_in_the_large_cell": 5.34}, "below_conduction_band_in_HSE06_eV": 0.33}, {"transition": "(0/-1)", "above_valence_band_eV": {"HSE06": 6.13, "PBE0": 6.52, "r2SCAN": 5.4, "r2SCAN_in_the_large_cell": 5.38}, "below_conduction_band_in_HSE06_eV": 0.44}]}}, "states": [{"method": "HSE06", "charge": 1, "stable_for_fermi_levels_eV": [0.0, 5.79], "net_spin_μB": 0, "structure": "One Ga lies on a 4-fold site of Al, with 4 O at 1.80 to 1.87 Å. One Si lies on a 4-fold site of Al, with 4 O at 1.64 to 1.66 Å. Those two atoms are 2.93 Å apart.", "energy_eV": {"HSE06": -3343.494}, "of_which_Kumagai_Oba_correction_eV": 0.245, "nearest_atoms": ["Ga -0.02 1.46 0.00", "Si 0.02 -1.46 0.00", "O 0.92 -0.13 0.28", "O -0.38 -1.45 -1.59", "O 0.89 -2.83 0.27", "O -1.20 -1.45 1.12", "O -0.41 1.46 -1.76", "O 0.97 2.96 0.32", "O -1.31 1.46 1.31"], "next_state_found": {"method": "HSE06", "higher_by_eV": {"HSE06": 0.17}, "net_spin_μB": 0, "structure": "One Ga lies on a 6-fold site of Al, with 6 O at 1.90 to 2.22 Å. One Si lies on a 4-fold site of Al, with 4 O at 1.63 to 1.66 Å. Those two atoms are 3.40 Å apart."}}, {"method": "HSE06", "charge": 0, "stable_for_fermi_levels_eV": null, "net_spin_μB": 1, "structure": "One Ga lies on a 4-fold site of Al, with 4 O at 1.84 to 1.95 Å. One Si lies on a 4-fold site of Al, with 4 O at 1.66 to 1.72 Å. Those two atoms are 2.56 Å apart. Its largest moments, in μB, are 0.26 on Si, 0.24 on Ga and 0.14 on O.", "energy_eV": {"HSE06": -3337.492}, "of_which_Kumagai_Oba_correction_eV": 0}, {"method": "HSE06", "charge": -1, "stable_for_fermi_levels_eV": [5.79, 6.57], "net_spin_μB": 0, "structure": "One Ga lies 0.39 Å from a 4-fold site of Al, with 4 O at 1.88 to 2.19 Å and 1 Si at 2.30 Å. One Si lies 0.31 Å from a 4-fold site of Al, with 4 O at 1.64 to 1.84 Å and 1 Ga at 2.30 Å. Those two atoms are 2.30 Å apart.", "energy_eV": {"HSE06": -3331.921}, "of_which_Kumagai_Oba_correction_eV": 0.145, "nearest_atoms": ["Ga -0.10 1.15 -0.03", "Si 0.10 -1.15 0.03", "O 1.44 -0.32 0.49", "O -0.22 -1.50 -1.63", "O -1.13 -1.51 1.29", "O 0.98 -2.74 0.29", "O -0.35 1.53 -1.85", "O -1.30 1.52 1.46", "O 1.02 2.77 0.32"]}, {"method": "HSE06", "charge": -2, "stable_for_fermi_levels_eV": null, "net_spin_μB": 1, "structure": "One Ga lies on a 4-fold site of Al, with 3 O at 1.82 to 1.85 Å and 1 Si at 2.25 Å. One Si lies between the sites, with 3 O at 1.68 to 1.71 Å and 1 Ga at 2.25 Å. A 6-fold site of Al is empty, 3.34 Å from the Ga and 1.22 Å from the Si. Those two atoms are 2.25 Å apart. Its largest moments, in μB, are 0.21 on Si.", "energy_eV": {"HSE06": -3324.614}, "of_which_Kumagai_Oba_correction_eV": 0.642}, {"method": "HSE06", "charge": -3, "stable_for_fermi_levels_eV": null, "net_spin_μB": 0, "structure": "One Ga lies on a 4-fold site of Al, with 3 O at 1.86 Å and 1 Si at 2.25 Å. One Si lies between the sites, with 3 O at 1.76 to 1.77 Å, 1 Ga at 2.25 Å and 2 Al at 2.47 to 2.48 Å. A 6-fold site of Al is empty, 3.32 Å from the Ga and 1.30 Å from the Si. Those two atoms are 2.25 Å apart. Of the host's other atoms, these have drawn together: O–Al from 3.14 to 2.18 Å.", "energy_eV": {"HSE06": -3318.402}, "of_which_Kumagai_Oba_correction_eV": 1.531}], "search": {"charges_tried": [-5, -4, -3, -2, -1, 0, 1], "r2SCAN_relaxations_in_the_small_cell": 406, "r2SCAN_relaxations_in_the_main_cell": 49, "HSE06_relaxations": 19}, "host_crystal": {"lattice": "relaxed in r²SCAN", "primitive_cell_Å": ["0.0000 2.9092 0.0000", "-1.3529 0.0000 5.4543", "5.9033 -1.4546 -0.0127"], "atoms_Å": ["Al 0.6674 0.0000 1.6106", "Al 3.8830 1.4546 3.8310", "Al 3.7904 0.0000 0.9883", "Al 0.7599 1.4546 4.4533", "O 1.0732 0.0000 3.3170", "O 3.4771 1.4546 2.1246", "O 1.9574 0.0000 0.3608", "O 2.5929 1.4546 5.0808", "O 4.8216 0.0000 4.1177", "O -0.2713 1.4546 1.3239"], "static_permittivity_in_r2SCAN_xx_yy_zz": [8.1, 8.5, 8.4], "supercells": {"small": {"atoms": 100, "nearest_image_Å": 10.2}, "main": {"atoms": 190, "nearest_image_Å": 12.9, "matrix": [[4, -1, 0], [1, -1, -2], [3, 2, 1]], "k_point": [0.188, 0.353, 0.25]}, "large": {"atoms": 380, "nearest_image_Å": 16.2}}}, "run_times": ["search of many r²SCAN relaxations, four at a time, in the small cell, 10 runs (100 atoms): 854 to 1,445 s each on 16 vCPUs (AMD EPYC).", "r²SCAN relaxation, in the main cell, 51 runs: 33 to 250 s each on 8 vCPUs (AMD EPYC, Intel Xeon).", "HSE06 band edges, in the primitive cell (10 atoms): 11 s on 32 vCPUs (AMD EPYC).", "r²SCAN band edges, in the primitive cell, 2 runs (10 atoms): 6 to 38 s each on 32 vCPUs (AMD EPYC).", "HSE06 relaxation, in the main cell, 20 runs: 5 to 15 s each on one H100.", "r²SCAN relaxation, in the large cell, 3 runs: 4 to 6 s each on one H100.", "PBE0 relaxation, in the main cell, 3 runs: 5 to 6 s each on one H100.", "PBE0 band edges, in the primitive cell (10 atoms): 12 s on 32 vCPUs (AMD EPYC)."]}